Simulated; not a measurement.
{"formula": "Mn4ZnGeN2", "space_group": "P-6m2", "property": "magnetic ground state among collinear orders", "method": {"name": "r²SCAN", "program": "dft", "known_error": "On metals of V to Ni other than oxides and halides in our tests, it told rightly whether a magnet has a net moment or is an antiferromagnet in 82 of 96, made strong magnets' net moments 14% too large on average, and gave moments to 13 of 22 that have no magnetic order. Its competing phases and elements may have used any of our builds. Put on one zero, their energies agreed within 0.13 meV per atom in nine of ten, but about one magnetic run in fifty ended in another state."}, "notes": ["The moments are spins alone, and a site's is that within a sphere whose radius is about 0.4 of its atom's shortest bond.", "A label such as Mn1 counts that element's sites, in the structure's order.", "Plain r²SCAN's moments in the antiferromagnetic metals that we tested were about right where the measured ones are large, but 1 to 2 μB too high where those are about 2 μB or less. Plain r²SCAN also gives moments, small or large, to many metals that have no magnetic order.", "r²SCAN's large moments on Mn made several metals' volumes over 5% too large in our tests."], "caution": "Some of these results are doubtful; see the notes after them.", "values": {"magnetic_order": "antiferromagnetic", "kind_of_order_is_decided_in_this_method": true, "net_moment_μB_per_formula_unit": 0.0, "site_moments_μB": {"Mn1": [3.17, -3.17], "Mn2": [3.22, -3.22], "Zn": [0.05, -0.05], "Ge": [0.09, -0.09]}, "list_of_orders": [{"order": "the ground state's order (spins opposed in 2/3 of the Mn1–Mn2 pairs at 2.86 Å, none of the Mn1–Mn1 pairs at 4.08 Å, none of the Mn1–Mn2 pairs at 4.12 Å and none of the Mn2–Mn2 pairs at 4.24 Å)", "energy_meV_per_magnetic_atom": -233}, {"order": "spins opposed in 2/3 of the Mn1–Mn2 pairs at 2.86 Å, none of the Mn1–Mn1 pairs at 4.08 Å, none of the Mn1–Mn2 pairs at 4.12 Å and all of the Mn2–Mn2 pairs at 4.24 Å", "energy_meV_per_magnetic_atom": -230}, {"order": "spins opposed in 2/3 of the Mn1–Mn2 pairs at 2.86 Å, all of the Mn1–Mn1 pairs at 4.08 Å, none of the Mn1–Mn2 pairs at 4.12 Å and all of the Mn2–Mn2 pairs at 4.24 Å", "energy_meV_per_magnetic_atom": -219}, {"order": "spins opposed in 1/3 of the Mn1–Mn2 pairs at 2.86 Å, none of the Mn1–Mn1 pairs at 4.08 Å, all of the Mn1–Mn2 pairs at 4.12 Å and none of the Mn2–Mn2 pairs at 4.24 Å", "energy_meV_per_magnetic_atom": -210}, {"order": "parallel spins", "energy_meV_per_magnetic_atom": 0}]}, "structure": {"cell": {"a": 2.958, "c": 12.914}, "sites": [["Mn", "2g", 0, 0, 0.3421], ["Mn", "2h", "1/3", "2/3", 0.1643], ["Zn", "1a", 0, 0, 0], ["Ge", "1d", "1/3", "2/3", 0.5], ["N", "2i", "2/3", "1/3", 0.2528]], "relaxed_in": "r²SCAN", "starting_structure": "a calculated one from the Open Quantum Materials Database"}, "ground_state": {"method": "r²SCAN", "program": "dft", "energy_above_hull_meV_per_atom": 58}, "notes_on_the_results": {"notes": ["By their coarse meshes of k-points, the list's energies can be several meV off.", "Spins are opposed in 2/3 of the Mn1–Mn2 pairs at 2.86 Å and in 2/3 of the Mn1–Mn1 pairs at 2.96 Å. The spins form alternating (110) layers, 1.5 Å apart. The pairs that N bridges at over 140° are Mn–N–Mn at 4.12 Å (180°), all parallel.", "This is the lowest state found from 33 collinear starts. The list's distances and energies, per Mn, are from rougher runs with fewer k-points, on one structure close to the final one. With the two compared states relaxed and with the full k-points, this state lies 244 meV per Mn below parallel spins. The list leaves out further states, from −86 up.", "In its magnetic order, a distortion strains the crystal by up to 1.5% and shifts atoms by up to 0.08 Å, which is averaged out in the structure that is given. Before that averaging, Mn2 has 3 N (1 at 1.97 and 2 at 2.10 Å); Mn1 has 3 N (1 at 1.98 and 2 at 2.10 Å)."]}}